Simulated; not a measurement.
{"formula": "RbC2N2I3", "space_group": "Pmmn", "property": "electric field gradients and quadrupole couplings", "method": {"name": "r²SCAN+rVV10", "program": "dft", "known_error": "In our tests on 74 crystals, 83 quadrupole couplings of various elements lay typically 10% from the measured ones, and within 25% four times in five, though small ones can be far off."}, "notes": ["The gradients are for atoms at rest. Vzz is the tensor's principal value of largest size. A coupling is the size of eQVzz/h, for the isotope's tabulated quadrupole moment Q (Stone, IAEA, INDC(NDS)-0833, 2021). A site's number counts its element's sites in the structure's order.", "Spin–orbit coupling is left out, which can move the gradients at and beside I. In our tests it moved some heavy elements' by next to nothing, and Bi's in Bi₂Se₃ by over half.", "The remaining notes are on the crystal's structure and ground state.", "The gap in r²SCAN+rVV10 is typically 20 to 30% too narrow, by our tests.", "With spin–orbit coupling a gap in r²SCAN+rVV10 is usually too narrow, so it needn't be nearer the real one than the gap without."], "values": {"sites": {"Rb": {"Vzz_1e21_V_per_m2": 2.91, "asymmetry": 0.5, "isotope": "87Rb", "quadrupole_coupling_size_MHz": 9.38, "highest_NQR_line_MHz": 4.88}, "C": {"Vzz_1e21_V_per_m2": -3.24, "asymmetry": 0.1}, "N": {"Vzz_1e21_V_per_m2": -7.28, "asymmetry": 0.0, "isotope": "14N", "quadrupole_coupling_size_MHz": 3.6, "highest_NQR_line_MHz": 2.7}, "I1": {"Vzz_1e21_V_per_m2": 23.4, "asymmetry": 0.37, "Vzz_axis": "along b", "isotope": "127I", "quadrupole_coupling_size_MHz": 389, "highest_NQR_line_MHz": 114}, "I2": {"Vzz_1e21_V_per_m2": 148, "asymmetry": 0.0, "Vzz_axis": "towards a neighbouring C", "isotope": "127I", "quadrupole_coupling_size_MHz": 2469, "highest_NQR_line_MHz": 741}}}, "structure": {"origin_choice": 2, "cell": {"a": 6.667, "b": 16.043, "c": 4.323}, "sites": [["Rb", "2a", 0.25, 0.25, 0.1505], ["C", "4e", 0.25, 0.0483, 0.7152], ["N", "4e", 0.25, 0.1163, 0.6229], ["I", "2b", 0.25, 0.75, 0.2322], ["I", "4e", 0.25, 0.57, 0.8946]], "relaxed_in": "r²SCAN+rVV10", "starting_structure": "a calculated one from the Materials Project"}, "ground_state": {"method": "r²SCAN+rVV10", "program": "dft", "energy_above_hull_meV_per_atom": 452, "magnetic_order": "none"}, "notes_on_the_results": {"notes": ["By Löwdin's projections, I1's p orbital along the axis of Vzz holds 1.72 electrons, and the two across it 1.90 each on average; I2's p orbital along the axis of Vzz holds 0.94 electrons, and the two across it 1.90 each on average. These counts move charge from anions to cations, so they compare only between sites with like neighbours, and to about 0.03 electron. In our tests such counts followed large changes of a gradient, but not always those of about 10%."]}, "run_times": {"this_property": ["r²SCAN+rVV10 single point with electric field gradients (16 atoms, 84 k-points): 11 s on 16 vCPUs (AMD EPYC).", "r²SCAN+rVV10 single point (16 atoms, 84 k-points): 12 s on 16 vCPUs (AMD EPYC).", "Together these used 6.1 vCPU-minutes."]}}